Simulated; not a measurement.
{"formula": "CuSnF6", "space_group": "C2/c", "property": "altermagnetism and spin splitting", "method": {"name": "r²SCAN+U (U = 3 eV on Cu)", "program": "dft", "known_error": "Its classing of a given order agreed with a second analysis for all 137 antiferromagnets in our tests, so it is as sure as the calculated order and structure."}, "notes": ["The values leave out spin–orbit coupling.", "The remaining notes are on the crystal's structure and ground state.", "In our tests on five chlorides and bromides, the gap in r²SCAN with a U was up to 1.5 eV too narrow. We have tested no fluoride, whose gap may be several eV too narrow.", "r²SCAN+U can choose the wrong magnetic order, or give one to a crystal that really has none.", "With a U, an order of the d orbitals can distort a crystal far more than it really does."], "caution": "The crystal's structure or ground state is in some doubt; see the notes after the results.", "values": {"is_altermagnet": false, "largest_spin_moment_within_a_sphere_μB": 0.84}, "structure": {"cell": {"a": 4.976, "b": 8.679, "c": 9.46, "beta": 92.88}, "sites": [["Cu", "4e", 0, 0.339, 0.25], ["Sn", "4a", 0, 0, 0], ["F", "8f", 0.1496, 0.1644, 0.1223], ["F", "8f", 0.1882, 0.1573, 0.6254], ["F", "8f", 0.188, 0.4895, 0.119]], "relaxed_in": "r²SCAN+U (U = 3 eV on Cu)", "starting_structure": "a calculated one from the Alexandria database"}, "ground_state": {"method": "r²SCAN+U", "program": "dft", "energy_above_hull_meV_per_atom": 7, "magnetic_order": "antiferromagnetic"}, "notes_on_the_results": {"notes": ["In the calculated order, spins are parallel out to 5.00 Å, and opposed in all of the Cu–Cu pairs at 5.46 Å and in all at 5.49 Å. The real crystal's pattern can be another.", "It isn't an altermagnet, since an inversion takes one spin's atoms to the other's, which makes the two spins' bands the same at every k-point. None of the orders that were searched is one.", "The remaining notes are on the crystal's structure and ground state.", "The crystal's relaxation began in space group P-31c with 16 atoms in the primitive cell, and didn't keep that symmetry.", "The crystal lies 7 meV per atom above another structure of this formula, one from the Materials Project in space group P-1."]}}